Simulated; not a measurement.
{"formula": "SnCl2", "space_group": "Pnma", "property": "band gap under pressure", "method": {"name": "r²SCAN+rVV10, from cells of slightly less and more volume with the shape and atoms relaxed, at 0 K", "program": "dft", "known_error": "In our tests of r²SCAN on nine mostly stiff crystals without moments, the gap's dE/d ln V was on average 1.0 eV from the measured one and its dE/dP 7 meV per GPa, though a soft crystal's error per GPa can be many times that."}, "notes": ["Its molecules, chains or layers are only weakly bound to one another, so the modulus, and any slope per GPa, is rough.", "The slopes leave out spin–orbit coupling, which can change them.", "The remaining notes are on the crystal's structure and ground state.", "The gap of a halide in r²SCAN+rVV10 is typically 25 to 35% too narrow, by our tests."], "caution": "Some of these results are doubtful; see the notes after them.", "structure": {"cell": {"a": 7.827, "b": 4.316, "c": 9.304}, "sites": [["Sn", "4c", 0.2305, 0.25, 0.0708], ["Cl", "4c", 0.0226, 0.25, 0.8479], ["Cl", "4c", 0.143, 0.25, 0.4223]], "relaxed_in": "r²SCAN+rVV10", "starting_structure": "a measured one from the Crystallography Open Database"}, "values": {"gap_slope_with_pressure_meV_per_GPa": -6.9, "gap_slope_with_log_volume_eV": 0.13, "least_direct_gap_slope_with_log_volume_eV": -1.1, "hydrostatic_bulk_modulus_GPa": 19.0}, "measured": ["The measured bulk modulus is 27.9 ± 2.1 GPa, at room temperature, by x-ray diffraction under pressure, on a powder (Smart et al., Physical Review B, 2023).", "A bulk modulus that is fitted to volumes under pressure depends on how fast the fit lets it rise with pressure, and can be off by several per cent. At room temperature it also tends to lie below its value at 0 K.", "Measured: bulk modulus 31 GPa."], "ground_state": {"method": "r²SCAN+rVV10", "program": "dft", "energy_above_hull_meV_per_atom": 0, "band_gap_eV": 3.37, "band_gap_with_spin_orbit_eV": 3.31, "magnetic_order": "none"}, "notes_on_the_results": {"notes": ["With 2% less and more volume (steps of 0.02 in ln V), and the shape and atoms relaxed, the pressure changes by +0.41 and −0.35 GPa, which is a bulk modulus of 19.0 GPa. Each 1% of volume changes a by 0.50%, b by −0.08% and c by 0.58%.", "The r²SCAN+rVV10 gap changes by −3 meV when squeezed and by +2 meV when stretched, so dE/d ln V is 0.13 eV and dE/dP is −6.9 meV per GPa.", "The least direct gap changes by +21 meV when squeezed and by −23 meV when stretched, so its dE/d ln V is −1.10 eV and its dE/dP is 58.2 meV per GPa.", "A slope of under 1 eV in the volume is within the method's error, so even its sign is unsure."]}, "run_times": {"this_property": ["r²SCAN+rVV10 relaxation in a fixed cell, 6 runs (12 atoms, 126 k-points): from 8 s (1 step) to 22 s (5 steps) on 16 vCPUs, summing to 94 s.", "r²SCAN+rVV10 single point with band energies, 3 runs (12 atoms, 36 k-points, bands at 43 k-points): 7 to 16 s each on 16 vCPUs, summing to 30 s.", "Together these used 33 vCPU-minutes."]}}